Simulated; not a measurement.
{"material": "Li(110) on Ta₂C(01−12) (anti-CdI₂ structure)", "family": "metal films on conducting carbides and nitrides", "design": {"metal": "Li(110)", "substrate": "Ta2C(01-12)"}, "interface": "Li(110) on Ta₂C(01−12) (anti-CdI₂ structure)", "metal_structure": "bcc", "model": "A clean film on a clean face, at 0 K. It is strained to a common cell with at least six of its atoms to a layer, and never to a smaller one or a multiple of that, even where the two lattices match, so it usually meets the face at many different sites. The work of adhesion is the work to part them, or twice the metal's surface energy if that is less. The contact angle follows from it by the Young–Dupré equation.", "method": "r²SCAN+rVV10 with PAW at 450 eV, in the DFT code. The learned potential PET-MAD searched for the face's reconstruction and the film's placing, and DFT relaxed the lowest that it found, with the ceramic's lower half held and the film's outer layers rigid. There is no dipole correction. Each material's crystal and surface energy, and an insulator's band edges, were calculated once beforehand, and aren't among this design's timed runs.", "check_against_measurements": {"summary": "The work of adhesion was compared with published wetting, mostly read at second hand (Samsonov 1980, Xiao 1996, Nicholas 1998, Frage 2002, and others). Nearly all is of liquid drops, whose works were divided by 0.78, the median ratio of the liquids' measured tensions to the calculated surface energies. Only six pairs on these crystals were scored, too few for a verdict. Changes between Ag, Cu, Co and Ni on TiN were 0.89 J/m² off, against 1.68 for predicting none. The one change of substrate was 2.7 J/m² off, against a single doubtful angle for Co on ZrN, so the least change is supported only for a change of metal. On TiN and TiC, Ag, Cu, Co and Sn came out 0.5 to 1.2 J/m² too high. Pairs that reacted in the laboratory or were disputed were left out, though some are allowed here, such as Co on TiC. The angle was not scored, and the height is unchecked. Those six are all on the rock salt structure. Two that were found later, Cu on Mo₂C and Ag on Ti₂SnC, were missed by 0.1 and 0.2 J/m². The second was calculated to wet fully, so its value is just twice silver's surface energy. The other structures are unchecked, as are films of Sb, Bi and compounds.", "properties": {"work of adhesion": {"bar": "missed, with an error in a change of 1.30 J/m² where at most 0.45 was allowed, on 4 independent changes where 8 were needed", "least_change_taken_as_resolved": "1.5 J/m²"}}}, "caution": "Some of these results are doubtful; see the notes after them.", "work_of_adhesion_J_per_m2": 1.1, "work_to_part_J_per_m2": 2.2, "work_to_part_before_sides_relax_J_per_m2": 2.6, "work_to_part_by_PET_MAD_J_per_m2": 2.13, "given_back_as_sides_relax_J_per_m2": {"film": 0.37, "ceramic": 0.03}, "contact_angle_degrees": 0, "metal_surface_energy_J_per_m2": 0.55, "ceramic_surface_energy_mean_of_both_faces_J_per_m2": 3.46, "first_layer_above_highest_ceramic_atom_angstrom": 1.75, "first_layer_to_nearest_ceramic_atom": {"Li–Ta": {"least_angstrom": 2.86, "mean_angstrom": 2.95, "film_atoms": 8, "film_atoms_near_the_least": 8, "near_means_within_angstrom": 0.35}, "Li–C": {"least_angstrom": 2.08, "mean_angstrom": 3.0, "film_atoms": 8, "film_atoms_near_the_least": 3, "near_means_within_angstrom": 0.35}}, "in_the_top_angstrom_of_a_cell_of_the_bare_face": "2 Ta and 1 C", "area_angstrom2": 67.9, "film_principal_strains": [0.0386, -0.0424], "angle_as_laid_between_film_shortest_in_plane_bond_and_face_shortest_repeat_degrees": 38.1, "k_mesh": [4, 3, 1], "crystals": ["Ta₂C is indexed in P-3m1, with a = 3.103 Å, c = 4.933 Å, as DFT relaxed it. It started from the Crystallography Open Database's entry 8101059, which PET-MAD relaxed first."], "structure_relaxed_by_PET_MAD": {"cell_angstrom": [[0.0, 7.295, 0.0], [-9.308, 0.0, 0.0], [0.0, 0.0, 27.973]], "elements": ["Ta", "Ta", "Ta", "C", "C", "C", "Ta", "Ta", "Ta", "Ta", "Ta", "Ta", "C", "C", "C", "Ta", "Ta", "Ta", "Ta", "Ta", "Ta", "C", "C", "C", "Ta", "Ta", "Ta", "Ta", "Ta", "Ta", "C", "C", "C", "Ta", "Ta", "Ta", "Ta", "Ta", "Ta", "C", "C", "C", "Ta", "Ta", "Ta", "Li", "Li", "Li", "Li", "Li", "Li", "Li", "Li", "Li", "Li", "Li", "Li", "Li", "Li", "Li", "Li", "Li", "Li", "Li", "Li", "Li", "Li", "Li", "Li", "Li", "Li", "Li", "Li", "Li", "Li", "Li", "Li"], "positions_angstrom": [[-4.653, 5.422, 5.5], [-1.55, 5.422, 5.5], [-7.756, 5.422, 5.5], [-6.204, 3.929, 5.597], [-3.102, 3.929, 5.597], [-9.307, 3.929, 5.597], [-4.653, 2.494, 6.101], [-1.55, 2.494, 6.101], [-7.756, 2.494, 6.101], [-6.205, 0.162, 7.158], [-3.102, 0.162, 7.158], [-9.308, 0.162, 7.158], [-4.653, 5.945, 7.527], [-1.551, 5.945, 7.527], [-7.756, 5.945, 7.527], [-6.205, 4.449, 7.847], [-3.102, 4.449, 7.847], [-9.308, 4.449, 7.847], [-4.654, 2.131, 8.99], [-1.551, 2.131, 8.99], [-7.757, 2.131, 8.99], [-6.206, 0.624, 9.308], [-3.103, 0.624, 9.308], [0.0, 0.624, 9.308], [-4.656, 6.424, 9.647], [-1.554, 6.424, 9.645], [-7.758, 6.424, 9.645], [-6.199, 4.08, 10.794], [-3.104, 4.079, 10.79], [-9.305, 4.081, 10.784], [-4.655, 2.603, 11.152], [-1.552, 2.602, 11.138], [-7.757, 2.602, 11.142], [-6.212, 1.091, 11.479], [-3.113, 1.09, 11.479], [-9.316, 1.088, 11.479], [-4.625, 6.066, 12.542], [-1.523, 6.065, 12.531], [-7.73, 6.066, 12.53], [-6.185, 4.663, 12.968], [-3.085, 4.66, 12.956], [-9.292, 4.661, 12.951], [-4.645, 3.19, 13.213], [-1.55, 3.193, 13.176], [-7.753, 3.199, 13.181], [-3.075, 12.402, 15.018], [-5.831, 8.035, 14.324], [-6.17, 5.273, 15.012], [-6.799, 10.044, 15.859], [-8.899, 8.037, 14.351], [-9.293, 5.229, 14.984], [-9.912, 10.016, 15.802], [-2.719, 8.008, 14.302], [-1.924, 4.477, 17.686], [-3.645, 9.704, 16.133], [-4.158, 6.772, 17.252], [-5.297, 11.349, 17.746], [-6.86, 7.709, 17.345], [-8.043, 5.247, 17.58], [-8.69, 9.817, 18.035], [-10.37, 7.339, 17.214], [-3.64, 11.343, 20.016], [-4.803, 8.607, 20.016], [-5.967, 5.872, 20.016], [-7.13, 10.431, 20.016], [-8.294, 7.696, 20.016], [-9.458, 4.96, 20.016], [-10.621, 9.519, 20.016], [-2.476, 6.784, 20.016], [-1.894, 4.504, 22.473], [-3.058, 9.063, 22.473], [-4.221, 6.328, 22.473], [-5.385, 10.887, 22.473], [-6.548, 8.152, 22.473], [-7.712, 5.416, 22.473], [-8.876, 9.975, 22.473], [-10.039, 7.24, 22.473]]}, "structure_relaxed_by_DFT": {"cell_angstrom": [[0.0, 7.295, 0.0], [-9.308, 0.0, 0.0], [0.0, 0.0, 27.973]], "elements": ["Ta", "Ta", "Ta", "C", "C", "C", "Ta", "Ta", "Ta", "Ta", "Ta", "Ta", "C", "C", "C", "Ta", "Ta", "Ta", "Ta", "Ta", "Ta", "C", "C", "C", "Ta", "Ta", "Ta", "Ta", "Ta", "Ta", "C", "C", "C", "Ta", "Ta", "Ta", "Ta", "Ta", "Ta", "C", "C", "C", "Ta", "Ta", "Ta", "Li", "Li", "Li", "Li", "Li", "Li", "Li", "Li", "Li", "Li", "Li", "Li", "Li", "Li", "Li", "Li", "Li", "Li", "Li", "Li", "Li", "Li", "Li", "Li", "Li", "Li", "Li", "Li", "Li", "Li", "Li", "Li"], "positions_angstrom": [[-4.653, 5.422, 5.5], [-1.55, 5.422, 5.5], [-7.756, 5.422, 5.5], [-6.204, 3.929, 5.597], [-3.102, 3.929, 5.597], [-9.307, 3.929, 5.597], [-4.653, 2.494, 6.101], [-1.55, 2.494, 6.101], [-7.756, 2.494, 6.101], [-6.205, 0.162, 7.158], [-3.102, 0.162, 7.158], [-9.308, 0.162, 7.158], [-4.653, 5.945, 7.527], [-1.551, 5.945, 7.527], [-7.756, 5.945, 7.527], [-6.205, 4.449, 7.847], [-3.102, 4.449, 7.847], [-9.308, 4.449, 7.847], [-4.654, 2.131, 8.99], [-1.551, 2.131, 8.99], [-7.757, 2.131, 8.99], [-6.206, 0.624, 9.308], [-3.103, 0.624, 9.308], [0.0, 0.624, 9.308], [-4.655, 6.416, 9.621], [-1.552, 6.415, 9.621], [-7.757, 6.415, 9.62], [-6.201, 4.098, 10.768], [-3.103, 4.1, 10.766], [-9.304, 4.1, 10.759], [-4.655, 2.611, 11.111], [-1.551, 2.609, 11.093], [-7.756, 2.61, 11.101], [-6.212, 1.1, 11.454], [-3.11, 1.1, 11.451], [-9.314, 1.098, 11.452], [-4.634, 6.069, 12.525], [-1.535, 6.075, 12.531], [-7.736, 6.066, 12.516], [-6.193, 4.632, 12.984], [-3.097, 4.632, 12.97], [-9.307, 4.632, 12.968], [-4.65, 3.154, 13.189], [-1.561, 3.153, 13.146], [-7.765, 3.162, 13.16], [-3.068, 12.352, 15.012], [-6.01, 8.005, 14.307], [-6.148, 5.268, 14.995], [-6.663, 10.046, 15.853], [-9.047, 7.987, 14.327], [-9.291, 5.21, 14.965], [-9.783, 10.014, 15.757], [-2.92, 7.98, 14.307], [-1.856, 4.449, 17.662], [-3.507, 9.693, 16.252], [-4.031, 6.728, 17.243], [-5.285, 11.372, 17.751], [-6.699, 7.714, 17.387], [-8.021, 5.261, 17.508], [-8.636, 9.802, 17.984], [-10.28, 7.333, 17.179], [-3.628, 11.351, 19.987], [-4.792, 8.615, 19.987], [-5.955, 5.88, 19.987], [-7.119, 10.439, 19.987], [-8.282, 7.703, 19.987], [-9.446, 4.968, 19.987], [-10.61, 9.527, 19.987], [-2.465, 6.792, 19.987], [-1.883, 4.512, 22.444], [-3.046, 9.071, 22.444], [-4.21, 6.336, 22.444], [-5.374, 10.895, 22.444], [-6.537, 8.159, 22.444], [-7.701, 5.424, 22.444], [-8.864, 9.983, 22.444], [-10.028, 7.248, 22.444]]}, "work_of_adhesion_is_capped": "The calculated work to part is larger than the metal's own work of cohesion, so the work of adhesion is the latter. The work to part is the interface's, and a margin of under about 0.1 J/m² doesn't settle which would break first.", "notes_on_the_results": {"warnings": ["The first layer's atoms have moved sideways against one another by 0.9 Å in rms, so that layer has turned or rearranged under the rest of the film, and the results are for that structure. In PET-MAD this placing takes 2.13 J/m² to part, against a median of 2.11 for all 16.", "In every placing that PET-MAD tried, some atom left its layer, so this interface is not abrupt."]}, "run_times": ["search of a film's placings with PET-MAD (77 atoms): 67 s on 16 vCPUs (AMD EPYC).", "r²SCAN+rVV10 relaxation of a slab, 5 runs (32 to 77 atoms): 17 to 391 s each on 16 vCPUs (AMD EPYC, Intel Xeon)."]}